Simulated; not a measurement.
{"formula": "BiInAl2S6", "space_group": "C2/c", "property": "band gap under pressure", "method": {"name": "r²SCAN, from cells of slightly less and more volume with the shape and atoms relaxed, at 0 K", "program": "dft", "known_error": "In our tests of r²SCAN on nine mostly stiff crystals without moments, the gap's dE/d ln V was on average 1.0 eV from the measured one and its dE/dP 7 meV per GPa, though a soft crystal's error per GPa can be many times that."}, "notes": ["The slopes leave out spin–orbit coupling, which can change them."], "caution": "Some of these results are doubtful; see the notes after them.", "structure": {"cell": {"a": 12.234, "b": 11.726, "c": 6.556, "beta": 101.14}, "sites": [["Bi", "4e", 0, 0.1017, 0.25], ["In", "4e", 0, 0.7136, 0.25], ["Al", "8f", 0.1892, 0.4137, 0.2978], ["S", "8f", 0.1226, 0.1018, 0.6537], ["S", "8f", 0.1267, 0.2598, 0.1056], ["S", "8f", 0.1386, 0.4256, 0.6134]], "relaxed_in": "r²SCAN", "starting_structure": "a calculated one from the Alexandria database"}, "values": {"gap_slope_with_pressure_meV_per_GPa": null, "gap_slope_with_log_volume_eV": null, "least_direct_gap_slope_with_log_volume_eV": -1.77, "hydrostatic_bulk_modulus_GPa": 67.4}, "ground_state": {"method": "r²SCAN", "program": "dft", "energy_above_hull_meV_per_atom": 35, "band_gap_eV": 1.76, "band_gap_with_spin_orbit_eV": 1.68, "magnetic_order": "none"}, "notes_on_the_results": {"notes": ["With 2% less and more volume (steps of 0.02 in ln V), and the shape and atoms relaxed, the pressure changes by +1.41 and −1.29 GPa, which is a bulk modulus of 67.4 GPa. Each 1% of volume changes a by 0.37%, b by 0.37% and c by 0.26%, and the angles too.", "The r²SCAN gap changes by −31 meV when squeezed and by +20 meV when stretched. Those make no single slope. The squeezed side alone gives a dE/d ln V of 1.55 eV and the stretched side 1.02, and neither counts as a result.", "The least direct gap changes by +32 meV when squeezed and by −39 meV when stretched, so its dE/d ln V is −1.77 eV and its dE/dP is 26.2 meV per GPa.", "The remaining notes are on the crystal's structure and ground state.", "Spin–orbit coupling narrows the gap in r²SCAN little, if at all. In our tests on such compounds of Pb, Bi or Po, that gap was typically 20 to 30% narrower than HSE06's, which may itself be too wide."]}, "run_times": {"this_property": ["r²SCAN relaxation in a fixed cell, 7 runs (20 atoms, 90 k-points): from 16 s (3 steps) to 41 s (6 steps) on 16 vCPUs (AMD EPYC), summing to 2.9 min.", "r²SCAN single point with band energies, 3 runs (20 atoms, 24 k-points): from 7 s (bands at 45 k-points) to 9 s (bands at 33 k-points) on 16 vCPUs (AMD EPYC), summing to 25 s.", "Together these used 54 vCPU-minutes."]}}